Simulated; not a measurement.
{"material": "amorphous Si₇₆B₁₈Ti₆ oxide", "family": "silicate glasses and oxynitrides", "design": {"base": "Si", "second": "B", "second_percent": 18, "third": "Ti", "third_percent": 6, "fourth": null, "fourth_percent": 0, "nitrogen": 0}, "nominal_atomic_percent": {"B": 6.19, "O": 65.64, "Si": 26.12, "Ti": 2.06}, "method": "One cell of this glass, which learned potentials quenched from the melt and DFT then relaxed. One cell's values scatter about the glass's. Springs kept the hot anions from pairing. So fast a quench leaves more disorder than a real glass has, and the composition may really crystallise or unmix. VASP then calculated the cells in r²SCAN+rVV10 at one k-point, without spin. A cell counts as relaxed if no force is over 0.15 eV/Å. A learned potential proposes how the ions follow a strain or a field, and directions in which it slides are pinned. That can leave one cell's modulus a fifth too high. The moduli are Voigt's averages, an upper bound. Neighbours are counted within 1.32 times the cation's usual distance to its three nearest anions, and their means are over the cations. The mean bond length averages each kind of bond's median. The formation energy is from the elements' crystals and molecules, whose runs had their own cutoff and k-meshes, with no correction. The electrons' responses are plain r²SCAN's. The spectrum is of independent electrons on a finer mesh, with the empty bands raised by HSE06's shift. Tauc's line is fitted where α is 30,000 to 100,000 per cm, and no gap is given where it ends well below the cells' lowest transitions. The index is at 633 nm, from ε∞ in a finite field, with that spectrum's dispersion.", "check_against_measurements": {"summary": "Against measurements on dense films and bulk glasses of oxides and oxynitrides, this method's mean error, and its root-mean-square error in a change, were: density 1% low and 5% (45 cases); Young's modulus 18% low and 21% (29 cases); index 1% high and 3% (34 cases); dielectric constant κ 3% low and 37% (76 cases); Tauc gap 13% low and 23% (31 cases, and 1 with no value). Over amorphous materials of all sorts, they were 1% high and 2% for 50 bond lengths, and 1% high and 13% for 53 coordination numbers. No formation energy or thermal conductivity was compared.", "properties": {"density": {"bar": "met", "least_change_taken_as_resolved": "12%"}, "Young's modulus": {"bar": "missed, with an error in a change of 21% (23% among films), against a bar of 11% and 64% for predicting no change", "least_change_taken_as_resolved": "26%"}, "refractive index": {"bar": "missed, with an error in a change of 4.1% among films, against a bar of 3.5% and 19% for predicting no change", "least_change_taken_as_resolved": "7%"}, "dielectric constant κ": {"bar": "missed, with an error in a change of 37% (45% among films), against a bar of 15% and 90% for predicting no change", "least_change_taken_as_resolved": "57%"}, "Tauc gap": {"bar": "missed, with an error in a change of 23%, against a bar of 9% and 39% for predicting no change", "least_change_taken_as_resolved": "26%"}, "mean bond length": {"bar": "missed, with an error in a change of 2.7% among films, against a bar of 2% and 22% for predicting no change", "least_change_taken_as_resolved": "4%"}, "mean coordination number": {"bar": "missed, with an error in a change of 13% (15% among films), against a bar of 10% and 69% for predicting no change", "least_change_taken_as_resolved": "17%"}}}, "caution": "Some of these results are doubtful; see the notes after them.", "atoms_in_the_cell": {"B": 6, "O": 65, "Si": 26, "Ti": 2}, "density_g_per_cm3": 2.112, "youngs_modulus_gpa": 59.621, "mean_coordination": 3.824, "mean_bond_length_angstrom": 1.596, "formation_energy_ev_per_atom": -2.94, "static_dielectric_constant": 3.779, "refractive_index": 1.472, "bulk_modulus_gpa": 38.854, "shear_modulus_gpa": 23.959, "electronic_dielectric_constant": 2.14, "hse06_gap_between_levels_at_gamma_ev": 5.892, "failures": [], "structure_from_the_learned_potential": {"cubic_cell_side_angstrom": 11.492, "positions_angstrom": {"B": [[7.035, 11.039, 4.365], [7.466, 3.53, 6.051], [0.211, 3.698, 3.939], [10.425, 4.281, 10.118], [2.273, 3.763, 10.924], [1.963, 3.775, 2.132]], "O": [[10.867, 0.834, 0.532], [10.144, 5.002, 6.719], [2.214, 1.216, 5.748], [6.656, 11.373, 5.63], [6.146, 10.452, 3.51], [9.419, 4.413, 9.195], [10.195, 6.855, 8.704], [1.164, 2.768, 7.647], [1.947, 0.47, 8.598], [8.058, 8.089, 6.034], [7.908, 6.022, 7.705], [4.584, 2.046, 4.846], [7.992, 10.058, 10.177], [5.414, 9.781, 9.891], [8.328, 11.299, 4.006], [9.605, 6.466, 4.604], [4.35, 0.649, 9.69], [3.044, 3.772, 2.973], [4.304, 0.263, 6.931], [11.162, 1.176, 6.2], [7.035, 8.34, 8.464], [9.031, 8.816, 3.668], [5.769, 4.518, 3.566], [5.151, 5.842, 10.857], [0.695, 3.79, 2.662], [4.214, 8.049, 0.395], [1.023, 10.107, 10.112], [10.408, 4.055, 4.153], [1.228, 6.891, 8.305], [4.74, 8.963, 5.169], [0.944, 3.271, 5.01], [0.397, 7.629, 10.714], [4.522, 6.592, 4.239], [1.889, 2.631, 10.247], [3.704, 11.173, 4.375], [0.104, 10.395, 7.622], [1.896, 9.103, 0.898], [7.133, 6.928, 3.879], [10.363, 3.268, 11.032], [11.191, 1.434, 9.427], [3.605, 7.17, 9.178], [8.654, 11.019, 1.019], [10.581, 10.873, 2.79], [2.837, 4.801, 10.229], [6.288, 3.77, 6.669], [6.366, 0.257, 11.375], [3.957, 10.699, 0.391], [10.844, 9.638, 0.532], [5.782, 6.509, 1.794], [8.114, 2.344, 6.238], [4.796, 5.046, 8.413], [10.456, 10.288, 5.308], [6.746, 7.89, 11.135], [2.439, 9.301, 8.088], [3.871, 4.382, 5.98], [3.154, 7.317, 6.517], [5.738, 6.988, 6.582], [3.918, 9.292, 2.638], [8.775, 1.122, 10.463], [9.157, 11.367, 7.317], [8.04, 4.478, 5.261], [6.458, 0.982, 8.243], [4.295, 2.602, 7.963], [0.016, 5.135, 10.109], [2.145, 3.809, 0.785]], "Si": [[6.818, 8.972, 9.916], [4.802, 3.961, 7.247], [3.488, 9.303, 1.085], [7.174, 7.374, 7.198], [9.605, 10.308, 3.946], [4.637, 9.962, 3.911], [10.616, 11.198, 6.631], [9.582, 4.962, 5.186], [4.83, 1.1, 8.215], [10.263, 10.976, 1.218], [4.064, 5.692, 9.682], [0.685, 9.101, 11.315], [7.923, 11.387, 11.114], [5.012, 11.109, 10.73], [8.451, 7.586, 4.53], [5.501, 7.084, 0.326], [5.839, 6.13, 3.354], [0.126, 6.65, 9.466], [0.973, 2.135, 6.156], [3.738, 0.809, 5.509], [1.394, 10.438, 8.586], [10.283, 1.672, 10.75], [2.612, 7.687, 8.004], [4.508, 7.443, 5.635], [1.214, 1.866, 9.003], [9.414, 5.584, 8.054]], "Ti": [[4.274, 3.748, 4.297], [7.638, 0.738, 6.903]]}}, "structure_relaxed_by_dft": {"cubic_cell_side_angstrom": 11.492, "positions_angstrom": {"B": [[7.032, 11.049, 4.37], [7.46, 3.529, 6.045], [0.211, 3.699, 3.935], [10.425, 4.276, 10.114], [2.288, 3.767, 10.927], [1.984, 3.774, 2.137]], "O": [[10.867, 0.826, 0.525], [10.146, 4.995, 6.716], [2.216, 1.219, 5.762], [6.656, 11.385, 5.639], [6.143, 10.457, 3.512], [9.419, 4.408, 9.187], [10.195, 6.854, 8.695], [1.171, 2.781, 7.652], [1.958, 0.476, 8.589], [8.046, 8.103, 6.039], [7.908, 6.015, 7.692], [4.596, 2.041, 4.869], [7.987, 10.064, 10.16], [5.409, 9.788, 9.879], [8.327, 11.312, 4.013], [9.598, 6.48, 4.614], [4.333, 0.653, 9.694], [3.058, 3.77, 2.992], [4.3, 0.241, 6.941], [11.163, 1.172, 6.214], [7.02, 8.325, 8.466], [9.014, 8.828, 3.671], [5.789, 4.513, 3.581], [5.156, 5.841, 10.855], [0.71, 3.782, 2.662], [4.214, 8.045, 0.396], [1.028, 10.12, 10.116], [10.41, 4.076, 4.142], [1.235, 6.886, 8.302], [4.757, 8.955, 5.163], [0.926, 3.263, 5.015], [0.399, 7.634, 10.7], [4.515, 6.58, 4.236], [1.904, 2.633, 10.249], [3.701, 11.168, 4.384], [0.113, 10.391, 7.622], [1.893, 9.097, 0.894], [7.123, 6.935, 3.89], [10.366, 3.263, 11.031], [11.204, 1.44, 9.425], [3.618, 7.169, 9.168], [8.646, 11.017, 1.013], [10.575, 10.871, 2.787], [2.833, 4.813, 10.222], [6.271, 3.77, 6.642], [6.364, 0.259, 11.363], [3.958, 10.693, 0.395], [10.836, 9.633, 0.526], [5.786, 6.507, 1.795], [8.109, 2.342, 6.243], [4.809, 5.031, 8.418], [10.445, 10.294, 5.314], [6.744, 7.899, 11.138], [2.447, 9.302, 8.097], [3.856, 4.387, 5.978], [3.153, 7.323, 6.511], [5.734, 6.97, 6.577], [3.913, 9.289, 2.641], [8.779, 1.121, 10.452], [9.158, 11.365, 7.342], [8.041, 4.481, 5.26], [6.453, 0.993, 8.253], [4.286, 2.593, 7.944], [0.017, 5.135, 10.103], [2.17, 3.817, 0.789]], "Si": [[6.813, 8.975, 9.91], [4.793, 3.959, 7.239], [3.484, 9.297, 1.088], [7.166, 7.368, 7.195], [9.6, 10.316, 3.948], [4.635, 9.96, 3.912], [10.612, 11.196, 6.644], [9.582, 4.968, 5.183], [4.824, 1.094, 8.217], [10.256, 10.971, 1.213], [4.07, 5.689, 9.678], [0.683, 9.104, 11.311], [7.922, 11.39, 11.103], [5.004, 11.111, 10.729], [8.441, 7.597, 4.536], [5.504, 7.083, 0.326], [5.839, 6.124, 3.355], [0.129, 6.647, 9.459], [0.972, 2.137, 6.166], [3.738, 0.804, 5.52], [1.403, 10.443, 8.588], [10.288, 1.669, 10.744], [2.618, 7.688, 8.001], [4.507, 7.437, 5.631], [1.229, 1.872, 9.005], [9.414, 5.579, 8.05]], "Ti": [[4.289, 3.739, 4.308], [7.64, 0.741, 6.916]]}}, "notes_on_the_results": {"known_limit": "Over the 6 cells of amorphous Si₇₆B₁₈Ti₆ oxide, 2 of the 36 B atoms have only two neighbours. The learned potential's fast quench often leaves such atoms, so boron's coordination here, and the properties that depend on it, needn't be a real glass's."}, "run_times": ["melt and quench on the learned potential PET-MAD-S 1.6 (with VASP's single points, to correct its pressure), 6 runs (99 atoms): 7,109 to 9,586 s each on 4 vCPUs (AMD EPYC).", "r²SCAN+rVV10 relaxation in VASP, 6 runs (99 atoms): 323 to 1,065 s each on 16 vCPUs (AMD EPYC, Intel Xeon).", "r²SCAN response to a field in VASP, 4 runs (99 atoms): 1,176 to 2,073 s each on 16 vCPUs (AMD EPYC, Intel Xeon).", "r²SCAN response to a field in VASP (again, by damped steps, as the Born charges had missed their sum rule), 3 runs (99 atoms): 1,811 to 2,762 s each on 16 vCPUs (AMD EPYC).", "r²SCAN+rVV10 force constants in VASP, 4 runs (99 atoms): 562 to 1,006 s each on 16 vCPUs (AMD EPYC).", "r²SCAN+rVV10 elastic constants in VASP, 6 runs (99 atoms): 1,073 to 1,368 s each on 16 vCPUs (AMD EPYC, Intel Xeon).", "HSE06 levels in VASP, 4 runs (99 atoms): 119 to 188 s each on 16 vCPUs (AMD EPYC).", "r²SCAN optical spectrum in VASP, 4 runs (99 atoms): 424 to 794 s each on 16 vCPUs (AMD EPYC, Intel Xeon)."]}